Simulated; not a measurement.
{"formula": "Tl2AgPbBr5", "space_group": "Cmc2_1", "property": "electric field gradients and quadrupole couplings", "method": {"name": "r²SCAN+rVV10", "program": "dft", "known_error": "In our tests on 74 crystals, 83 quadrupole couplings of various elements lay typically 10% from the measured ones, and within 25% four times in five, though small ones can be far off."}, "notes": ["The gradients are for atoms at rest. Vzz is the tensor's principal value of largest size. A coupling is the size of eQVzz/h, for the isotope's tabulated quadrupole moment Q (Stone, IAEA, INDC(NDS)-0833, 2021). A site's number counts its element's sites in the structure's order.", "Spin–orbit coupling is left out, which can move the gradients at and beside Tl and Pb. In our tests it moved some heavy elements' by next to nothing, and Bi's in Bi₂Se₃ by over half.", "We haven't compared a gradient at Tl1, Tl2 and Pb with measurement, so the known error doesn't cover it.", "The remaining notes are on the crystal's structure and ground state.", "r²SCAN+rVV10 puts Cu's and Ag's filled d levels too high, so such a compound's gap is typically 1 to 2 eV too narrow, and can close.", "With spin–orbit coupling a gap in r²SCAN+rVV10 is usually too narrow, so it needn't be nearer the real one than the gap without."], "caution": "The crystal's structure or ground state is in some doubt; see the notes after the results.", "structure": {"cell": {"a": 4.447, "b": 18.948, "c": 13.527}, "sites": [["Tl", "4a", 0, 0.1087, 0], ["Tl", "4a", 0, 0.1252, 0.3805], ["Ag", "4a", 0, 0.4836, 0.2346], ["Pb", "4a", 0, 0.2065, 0.6814], ["Br", "4a", 0, 0.0502, 0.639], ["Br", "4a", 0, 0.2884, 0.0289], ["Br", "4a", 0, 0.3085, 0.3329], ["Br", "4a", 0, 0.3657, 0.6864], ["Br", "4a", 0, 0.4951, 0.9252]], "relaxed_in": "r²SCAN+rVV10", "starting_structure": "a calculated one from the Alexandria database"}, "values": {"sites": {"Tl1": {"Vzz_1e21_V_per_m2": 6.01, "asymmetry": 0.42}, "Tl2": {"Vzz_1e21_V_per_m2": 5.71, "asymmetry": 0.11}, "Ag": {"Vzz_1e21_V_per_m2": 8.51, "asymmetry": 0.39}, "Pb": {"Vzz_1e21_V_per_m2": 3.92, "asymmetry": 0.2}, "Br1": {"Vzz_1e21_V_per_m2": -7.88, "asymmetry": 0.55, "Vzz_axis": "at 63° to its shortest bond (to Ag)", "isotope": "79Br", "quadrupole_coupling_size_MHz": 58.8, "highest_NQR_line_MHz": 30.8}, "Br2": {"Vzz_1e21_V_per_m2": -11.8, "asymmetry": 0.31, "Vzz_axis": "at 82° to its shortest bond (to Pb)", "isotope": "79Br", "quadrupole_coupling_size_MHz": 88.2, "highest_NQR_line_MHz": 44.8}, "Br3": {"Vzz_1e21_V_per_m2": -10.4, "asymmetry": 0.26, "Vzz_axis": "at 85° to its shortest bond (to Pb)", "isotope": "79Br", "quadrupole_coupling_size_MHz": 77.6, "highest_NQR_line_MHz": 39.2}, "Br4": {"Vzz_1e21_V_per_m2": 11.1, "asymmetry": 0.3, "Vzz_axis": "along b (along its bonds to Ag and Pb)", "isotope": "79Br", "quadrupole_coupling_size_MHz": 82.6, "highest_NQR_line_MHz": 41.9}, "Br5": {"Vzz_1e21_V_per_m2": 8.45, "asymmetry": 0.11, "Vzz_axis": "at 15° to its shortest bond (to Ag)", "isotope": "79Br", "quadrupole_coupling_size_MHz": 63.1, "highest_NQR_line_MHz": 31.6}}}, "ground_state": {"method": "r²SCAN+rVV10", "program": "dft", "energy_above_hull_meV_per_atom": 17, "magnetic_order": "none"}, "notes_on_the_results": {"notes": ["By Löwdin's projections, Br2's p orbital along the axis of Vzz holds 1.87 electrons, and the two across it 1.75 each on average; Br3's p orbital along the axis of Vzz holds 1.87 electrons, and the two across it 1.76 each on average; Br4's p orbital along the axis of Vzz holds 1.76 electrons, and the two across it 1.82 each on average. These counts move charge from anions to cations, so they compare only between sites with like neighbours, and to about 0.03 electron. In our tests an imbalance of under 0.2 electron followed the gradient poorly.", "The remaining notes are on the crystal's structure and ground state.", "The crystal's relaxation moved far from the starting structure."]}, "run_times": {"this_property": ["r²SCAN+rVV10 single point with electric field gradients (18 atoms, 80 k-points): 23 s on 16 vCPUs (Intel Xeon).", "r²SCAN+rVV10 single point (18 atoms, 80 k-points): 50 s on 16 vCPUs (Intel Xeon).", "Together these used 19 vCPU-minutes."]}}